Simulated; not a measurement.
{"series": "on several surfaces: first SiI₄ binds at X–H and loses I as HI; and in this step NH₃ replaces the grafted group's I with NH₂, releasing HI", "what_changes": "the surface", "about": "These values are gathered from the members' own records, and the series may have further members that aren't given here. A pair of members is compared in the methods that have both. The methods disagree on it if two put it in opposite orders, each by more than any stated margin, and it's otherwise too close to tell if one is within that margin. Signs are counted likewise. A percentage is null where the mean size is within the margin. Agreement between methods doesn't show that they're right.", "quantities": [{"quantity": "the saddle's energy from the gas, in eV", "methods_and_checks": ["Plane-wave PAW DFT on slabs in VASP 6.6.1, with no zero-point terms. A learned potential proposed the structures, r²SCAN+rVV10 converged them, and any other method is a single point on those. This sort of step missed our check against measurements. Against 4 measured apparent activation energies, of silanes with silica's OH and of water with Al–CH₃, with zero-point terms added, r²SCAN+rVV10 was off by 0.27 eV on average (31% of their mean size), and too low in 2. On the same structures the error was 0.26 eV (30%) in HSE06-D3(BJ), 0.28 eV (33%) in rev-vdW-DF2, 0.48 eV (56%) in RPBE. Of 5 differences over 0.3 eV between those cases, r²SCAN+rVV10 had the right sign in 3, and was off by 0.45 eV (55%) on average. One reference was measured in supercritical CO₂, and one is our slope through two measured rates. No barrier of a metal precursor, or on a nitride, was checked. As a rough test of energies, one molecule's ligand exchanges in r²SCAN+rVV10 released this share of a whole cycle's measured heat, which includes the film's condensation: 72% for Al₂O₃. These checks, and any counts of repeated searches, are from calculations in our DFT code, another code. On our DFT code's structures for 81 cases, VASP's barriers and energies differed from that code's by a mean 0.016 eV in r²SCAN+rVV10 (1.4% of their mean size), by 0.009 eV or less in HSE06-D3(BJ) and RPBE (under 1%), and by 0.031 eV in rev-vdW-DF2 (3%). In the 38 quickest of 64 cases that were repeated whole, r²SCAN+rVV10's values differed by a median 0.013 eV (1%). But three of those searches ended with another path or site, and had values up to fourfold, or 1.5 eV, apart. RPBE has no dispersion term, so can put a state that dispersion binds, as it does a large adsorbed molecule, far too high. The methods' agreement is therefore also counted without it. A value “on a cluster” is a hybrid's on the slab, corrected to the named method on a cluster that is cut from it, and so isn't independent of that hybrid's."], "members": [{"member": "α-cristobalite SiO₂(101) with 4.9 single silanols per nm²", "r²SCAN+rVV10": -0.08, "CCSD(T) on a cluster": -0.04, "HSE06-D3(BJ)": -0.07, "rev-vdW-DF2": -0.04, "RPBE": 0.4, "ωB97M-V on a cluster": -0.09}, {"member": "β-Si₃N₄(0001) with 6.0 NH₂ and 6.0 NH per nm²", "r²SCAN+rVV10": 0.09, "CCSD(T) on a cluster": 0.24, "HSE06-D3(BJ)": 0.09, "rev-vdW-DF2": 0.11, "RPBE": 0.67, "ωB97M-V on a cluster": 0.15}], "agreement": {"margin": 0.03, "all methods but CCSD(T) on a cluster and RPBE and ωB97M-V on a cluster": {"on_each_member's_sign": {"agree": 2, "disagree": 0}, "on_each_pair's_order": {"agree": 1, "disagree": 0}}, "all methods": {"on_each_member's_sign": {"agree": 1, "disagree": 1}, "on_each_pair's_order": {"agree": 1, "disagree": 0}}, "HSE06-D3(BJ) against r²SCAN+rVV10": {"on_each_member's_sign": {"agree": 2, "disagree": 0}, "on_each_pair's_order": {"agree": 1, "disagree": 0}, "mean_difference": 0.005, "mean_absolute_difference_as_percent_of_the_mean_size": 5.9, "mean_absolute_difference_in_changes_between_members_as_percent_of_their_mean_size": 5.9}, "rev-vdW-DF2 against r²SCAN+rVV10": {"on_each_member's_sign": {"agree": 2, "disagree": 0}, "on_each_pair's_order": {"agree": 1, "disagree": 0}, "mean_difference": 0.03, "mean_absolute_difference_as_percent_of_the_mean_size": 35.3, "mean_absolute_difference_in_changes_between_members_as_percent_of_their_mean_size": 11.8}, "CCSD(T) on a cluster against r²SCAN+rVV10": {"on_each_member's_sign": {"agree": 2, "disagree": 0}, "on_each_pair's_order": {"agree": 1, "disagree": 0}, "mean_difference": 0.095, "mean_absolute_difference_as_percent_of_the_mean_size": 111.8, "mean_absolute_difference_in_changes_between_members_as_percent_of_their_mean_size": 64.7}, "RPBE against r²SCAN+rVV10": {"on_each_member's_sign": {"agree": 1, "disagree": 1}, "on_each_pair's_order": {"agree": 1, "disagree": 0}, "mean_difference": 0.53, "mean_absolute_difference_as_percent_of_the_mean_size": 623.5, "mean_absolute_difference_in_changes_between_members_as_percent_of_their_mean_size": 58.8}, "ωB97M-V on a cluster against r²SCAN+rVV10": {"on_each_member's_sign": {"agree": 2, "disagree": 0}, "on_each_pair's_order": {"agree": 1, "disagree": 0}, "mean_difference": 0.025, "mean_absolute_difference_as_percent_of_the_mean_size": 41.2, "mean_absolute_difference_in_changes_between_members_as_percent_of_their_mean_size": 41.2}}}, {"quantity": "the adsorption energy, in eV", "methods_and_checks": ["Plane-wave PAW DFT on slabs in VASP 6.6.1, with no zero-point terms. A learned potential proposed the structures, r²SCAN+rVV10 converged them, and any other method is a single point on those. This sort of step missed our check against measurements. Against 4 measured apparent activation energies, of silanes with silica's OH and of water with Al–CH₃, with zero-point terms added, r²SCAN+rVV10 was off by 0.27 eV on average (31% of their mean size), and too low in 2. On the same structures the error was 0.26 eV (30%) in HSE06-D3(BJ), 0.28 eV (33%) in rev-vdW-DF2, 0.48 eV (56%) in RPBE. Of 5 differences over 0.3 eV between those cases, r²SCAN+rVV10 had the right sign in 3, and was off by 0.45 eV (55%) on average. One reference was measured in supercritical CO₂, and one is our slope through two measured rates. No barrier of a metal precursor, or on a nitride, was checked. As a rough test of energies, one molecule's ligand exchanges in r²SCAN+rVV10 released this share of a whole cycle's measured heat, which includes the film's condensation: 72% for Al₂O₃. These checks, and any counts of repeated searches, are from calculations in our DFT code, another code. On our DFT code's structures for 81 cases, VASP's barriers and energies differed from that code's by a mean 0.016 eV in r²SCAN+rVV10 (1.4% of their mean size), by 0.009 eV or less in HSE06-D3(BJ) and RPBE (under 1%), and by 0.031 eV in rev-vdW-DF2 (3%). In the 38 quickest of 64 cases that were repeated whole, r²SCAN+rVV10's values differed by a median 0.013 eV (1%). But three of those searches ended with another path or site, and had values up to fourfold, or 1.5 eV, apart. RPBE has no dispersion term, so can put a state that dispersion binds, as it does a large adsorbed molecule, far too high. The methods' agreement is therefore also counted without it. A value “on a cluster” is a hybrid's on the slab, corrected to the named method on a cluster that is cut from it, and so isn't independent of that hybrid's."], "members": [{"member": "α-cristobalite SiO₂(101) with 4.9 single silanols per nm²", "r²SCAN+rVV10": -0.75, "CCSD(T) on a cluster": -0.65, "HSE06-D3(BJ)": -0.74, "rev-vdW-DF2": -0.71, "RPBE": -0.18, "ωB97M-V on a cluster": -0.69}, {"member": "β-Si₃N₄(0001) with 6.0 NH₂ and 6.0 NH per nm²", "r²SCAN+rVV10": -0.52, "CCSD(T) on a cluster": -0.37, "HSE06-D3(BJ)": -0.46, "rev-vdW-DF2": -0.44, "RPBE": 0.09, "ωB97M-V on a cluster": -0.41}], "agreement": {"margin": 0.03, "all methods but CCSD(T) on a cluster and RPBE and ωB97M-V on a cluster": {"on_each_member's_sign": {"agree": 2, "disagree": 0}, "on_each_pair's_order": {"agree": 1, "disagree": 0}}, "all methods": {"on_each_member's_sign": {"agree": 1, "disagree": 1}, "on_each_pair's_order": {"agree": 1, "disagree": 0}}, "HSE06-D3(BJ) against r²SCAN+rVV10": {"on_each_member's_sign": {"agree": 2, "disagree": 0}, "on_each_pair's_order": {"agree": 1, "disagree": 0}, "mean_difference": 0.035, "mean_absolute_difference_as_percent_of_the_mean_size": 5.5, "mean_absolute_difference_in_changes_between_members_as_percent_of_their_mean_size": 21.7}, "rev-vdW-DF2 against r²SCAN+rVV10": {"on_each_member's_sign": {"agree": 2, "disagree": 0}, "on_each_pair's_order": {"agree": 1, "disagree": 0}, "mean_difference": 0.06, "mean_absolute_difference_as_percent_of_the_mean_size": 9.4, "mean_absolute_difference_in_changes_between_members_as_percent_of_their_mean_size": 17.4}, "CCSD(T) on a cluster against r²SCAN+rVV10": {"on_each_member's_sign": {"agree": 2, "disagree": 0}, "on_each_pair's_order": {"agree": 1, "disagree": 0}, "mean_difference": 0.125, "mean_absolute_difference_as_percent_of_the_mean_size": 19.7, "mean_absolute_difference_in_changes_between_members_as_percent_of_their_mean_size": 21.7}, "RPBE against r²SCAN+rVV10": {"on_each_member's_sign": {"agree": 1, "disagree": 1}, "on_each_pair's_order": {"agree": 1, "disagree": 0}, "mean_difference": 0.59, "mean_absolute_difference_as_percent_of_the_mean_size": 92.9, "mean_absolute_difference_in_changes_between_members_as_percent_of_their_mean_size": 17.4}, "ωB97M-V on a cluster against r²SCAN+rVV10": {"on_each_member's_sign": {"agree": 2, "disagree": 0}, "on_each_pair's_order": {"agree": 1, "disagree": 0}, "mean_difference": 0.085, "mean_absolute_difference_as_percent_of_the_mean_size": 13.4, "mean_absolute_difference_in_changes_between_members_as_percent_of_their_mean_size": 21.7}}}, {"quantity": "the reaction energy, in eV", "methods_and_checks": ["Plane-wave PAW DFT on slabs in VASP 6.6.1, with no zero-point terms. A learned potential proposed the structures, r²SCAN+rVV10 converged them, and any other method is a single point on those. This sort of step missed our check against measurements. Against 4 measured apparent activation energies, of silanes with silica's OH and of water with Al–CH₃, with zero-point terms added, r²SCAN+rVV10 was off by 0.27 eV on average (31% of their mean size), and too low in 2. On the same structures the error was 0.26 eV (30%) in HSE06-D3(BJ), 0.28 eV (33%) in rev-vdW-DF2, 0.48 eV (56%) in RPBE. Of 5 differences over 0.3 eV between those cases, r²SCAN+rVV10 had the right sign in 3, and was off by 0.45 eV (55%) on average. One reference was measured in supercritical CO₂, and one is our slope through two measured rates. No barrier of a metal precursor, or on a nitride, was checked. As a rough test of energies, one molecule's ligand exchanges in r²SCAN+rVV10 released this share of a whole cycle's measured heat, which includes the film's condensation: 72% for Al₂O₃. These checks, and any counts of repeated searches, are from calculations in our DFT code, another code. On our DFT code's structures for 81 cases, VASP's barriers and energies differed from that code's by a mean 0.016 eV in r²SCAN+rVV10 (1.4% of their mean size), by 0.009 eV or less in HSE06-D3(BJ) and RPBE (under 1%), and by 0.031 eV in rev-vdW-DF2 (3%). In the 38 quickest of 64 cases that were repeated whole, r²SCAN+rVV10's values differed by a median 0.013 eV (1%). But three of those searches ended with another path or site, and had values up to fourfold, or 1.5 eV, apart. RPBE has no dispersion term, so can put a state that dispersion binds, as it does a large adsorbed molecule, far too high. The methods' agreement is therefore also counted without it. A value “on a cluster” is a hybrid's on the slab, corrected to the named method on a cluster that is cut from it, and so isn't independent of that hybrid's."], "members": [{"member": "α-cristobalite SiO₂(101) with 4.9 single silanols per nm²", "r²SCAN+rVV10": -0.19, "HSE06-D3(BJ)": -0.04, "rev-vdW-DF2": -0.11, "RPBE": -0.1}, {"member": "β-Si₃N₄(0001) with 6.0 NH₂ and 6.0 NH per nm²", "r²SCAN+rVV10": 0.02, "HSE06-D3(BJ)": 0.2, "rev-vdW-DF2": 0.11, "RPBE": -0.02}], "agreement": {"margin": 0.03, "all methods but RPBE": {"on_each_member's_sign": {"agree": 1, "disagree": 0, "too_close_to_tell": 1}, "on_each_pair's_order": {"agree": 1, "disagree": 0}}, "all methods": {"on_each_member's_sign": {"agree": 1, "disagree": 0, "too_close_to_tell": 1}, "on_each_pair's_order": {"agree": 1, "disagree": 0}}, "HSE06-D3(BJ) against r²SCAN+rVV10": {"on_each_member's_sign": {"agree": 1, "disagree": 0, "too_close_to_tell": 1}, "on_each_pair's_order": {"agree": 1, "disagree": 0}, "mean_difference": 0.165, "mean_absolute_difference_as_percent_of_the_mean_size": 157.1, "mean_absolute_difference_in_changes_between_members_as_percent_of_their_mean_size": 14.3}, "rev-vdW-DF2 against r²SCAN+rVV10": {"on_each_member's_sign": {"agree": 1, "disagree": 0, "too_close_to_tell": 1}, "on_each_pair's_order": {"agree": 1, "disagree": 0}, "mean_difference": 0.085, "mean_absolute_difference_as_percent_of_the_mean_size": 81.0, "mean_absolute_difference_in_changes_between_members_as_percent_of_their_mean_size": 4.8}, "RPBE against r²SCAN+rVV10": {"on_each_member's_sign": {"agree": 1, "disagree": 0, "too_close_to_tell": 1}, "on_each_pair's_order": {"agree": 1, "disagree": 0}, "mean_difference": 0.025, "mean_absolute_difference_as_percent_of_the_mean_size": 61.9, "mean_absolute_difference_in_changes_between_members_as_percent_of_their_mean_size": 61.9}}}]}